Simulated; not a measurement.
{"formula": "V12Zn3Si", "space_group": "Pmmm", "property": "magnetic ground state among collinear orders", "method": {"name": "r²SCAN", "program": "dft", "known_error": "On metals of V to Ni other than oxides and halides in our tests, it told rightly whether a magnet has a net moment or is an antiferromagnet in 82 of 96, made strong magnets' net moments 14% too large on average, and gave moments to 13 of 22 that have no magnetic order. Its competing phases and elements may have used any of our builds. Put on one zero, their energies agreed within 0.13 meV per atom in nine of ten, but about one magnetic run in fifty ended in another state."}, "notes": ["The moments are spins alone, and a site's is that within a sphere whose radius is about 0.4 of its atom's shortest bond.", "A label such as V1 counts that element's sites, in the structure's order.", "Plain r²SCAN's moments in the antiferromagnetic metals that we tested were about right where the measured ones are large, but 1 to 2 μB too high where those are about 2 μB or less. Plain r²SCAN also gives moments, small or large, to many metals that have no magnetic order."], "caution": "Some of these results are doubtful; see the notes after them.", "values": {"magnetic_order": "antiferromagnetic", "kind_of_order_is_decided_in_this_method": true, "net_moment_μB_per_formula_unit": 0.0, "site_moments_μB": {"V1": [1.23, -1.23], "V2": [0.78, -0.78], "V3": [0.81, -0.81], "V4": [0.84, -0.84], "V5": [0.27, -0.27]}, "list_of_orders": [{"order": "the ground state's order (spins opposed in all of the V2–V2 pairs at 2.30 Å, all of the V3–V3 pairs at 2.34 Å, none of the V5–V5 pairs at 2.35 Å, all of the V3–V4 pairs at 2.39 Å and all of the V5–V5 pairs at 2.40 Å)", "energy_meV_per_magnetic_atom": -12.5}, {"order": "spins opposed in all of the V2–V2 pairs at 2.30 Å (0.7 to 1.2 μB on only 1/3 of the V)", "energy_meV_per_magnetic_atom": -8.3}, {"order": "spins opposed in all of the V2–V2 pairs at 2.30 Å, all of the V3–V3 pairs at 2.34 Å and all of the V3–V4 pairs at 2.39 Å (0.5 to 1.2 μB on only 2/3 of the V)", "energy_meV_per_magnetic_atom": -7.1}, {"order": "parallel spins (0.3 to 0.7 μB on V)", "energy_meV_per_magnetic_atom": 0}]}, "structure": {"cell": {"a": 4.744, "b": 4.759, "c": 9.483}, "sites": [["V", "2m", 0, 0.2492, 0], ["V", "2n", 0, 0.2567, 0.5], ["V", "2s", 0.5, 0, 0.1229], ["V", "2s", 0.5, 0, 0.3741], ["V", "4x", 0.2512, 0.5, 0.2562], ["Zn", "1f", 0.5, 0.5, 0], ["Zn", "2q", 0, 0, 0.2512], ["Si", "1h", 0.5, 0.5, 0.5]], "relaxed_in": "r²SCAN", "starting_structure": "a calculated one from the Alexandria database"}, "ground_state": {"method": "r²SCAN", "program": "dft", "energy_above_hull_meV_per_atom": 36}, "notes_on_the_results": {"notes": ["By their coarse meshes of k-points, the list's energies can be several meV off.", "Spins are opposed in all of the V2–V2 pairs at 2.32 Å and in all of the V3–V3 pairs at 2.33 Å.", "This is the lowest state found from 52 collinear starts. The list's distances and energies, per magnetic atom, are from rougher runs with fewer k-points, on the structure relaxed from parallel spins. With the two compared states relaxed and with the full k-points, this state lies 16.4 meV per magnetic atom below parallel spins. The list leaves out further states, from −6.3 up. The atoms that count as magnetic here are 2/3 of the V.", "In its magnetic order, a distortion shifts atoms by up to 0.02 Å, which is averaged out in the structure that is given."]}}